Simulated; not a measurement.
{"formula": "MgRh2Zn2", "space_group": "P4/mbm", "property": "optical response and colour of a metal", "method": {"name": "r²SCAN", "program": "dft", "known_error": "In our tests on 21 metals, its reflectance near 633 nm missed the measured one by 4 percentage points in the median, but by 19 to 28 in copper, TiN and AuAl₂, and in an earlier test by 38 in VN."}, "notes": ["The spectrum is that of independent particles, without local fields or spin–orbit coupling. The free electrons' damping isn't calculated, but taken as 0.1 eV. The transitions between bands are smeared by 0.1 eV, and their lifetimes, which would smooth peaks and dips, are left out.", "A reflectance is a flat surface's at normal incidence, and the colour is that of its mirror reflection in daylight. They and ε are means over polarisations. The film is free-standing and has that mean ε, and the sunlight is AM1.5G. The sphere is far smaller than the wavelength, and a value for a range is a mean over photon energy.", "The lowest plasmon is taken as the first energy at which ε₁ rises through zero with an ε₂ under 2, or under 5 if that zero is sharp. The strongest peak of energy loss can lie far higher. Over 8 eV ε₁ often grazes zero, so the plasmon can be many eV wide, and another zero could have counted. Its energy hasn't been tested against measurement."], "structure": {"cell": {"a": 6.891, "c": 3.06}, "sites": [["Mg", "2a", 0, 0, 0], ["Rh", "4h", 0.1678, 0.6678, 0.5], ["Zn", "4g", 0.3709, 0.8709, 0]], "relaxed_in": "r²SCAN", "starting_structure": "a calculated one from the Alexandria database"}, "values": {"unscreened_plasma_energy_of_free_electrons_eV": 3.13, "least_unscreened_plasma_energy_over_polarisations_eV": 2.7, "polarisation_of_plasmon_and_onset": "across c", "lowest_plasmon_eV": 15.08, "interband_onset_eV": null, "reflectance_percent": {"450 nm": 52, "550 nm": 56, "633 nm": 57, "650 nm": 57}, "permittivity_at_633_nm": {"ε1": -3.5, "ε2": 17}, "interband_ε2": {"0.5 eV": 59, "0.75 eV": 55, "1 eV": 44, "1.25 eV": 31, "1.5 eV": 23, "2 eV": 17, "3 eV": 9.2, "5 eV": 8.2}, "plasmonic_quality_−ε1/ε2_at_633_nm": 0.2, "colour_CIELAB": {"L*": 80, "a*": -1, "b*": 5, "C*": 5}, "sunlight_absorbed_by_an_opaque_piece_percent": 41, "daylight_through_a_10_nm_film_percent": 30, "width_of_hyperbolic_range_eV": 0.0, "absorption_of_a_small_sphere_in_water_um2_per_um3": {"400 to 700 nm": 23, "700 to 1350 nm": 5.1}, "mean_interband_ε2_from_800_to_2500_nm": 41}, "ground_state": {"method": "r²SCAN", "program": "dft", "energy_above_hull_meV_per_atom": 46, "magnetic_order": "none"}, "notes_on_the_results": {"notes": ["The free electrons' plasma energy is 3.13 eV (3.3 across c and 2.7 along c). The plasmon is given for light polarised across c, where the crystal conducts best. That polarisation's ε₁ first rises through zero at 0.47 eV, but with an ε₂ of 73 that is too damped to count as a plasmon. The lowest zero that is sharp, or has little loss, is the plasmon at 15.08 eV.", "Up to 8 eV, the mean ε₂ of the transitions between bands has a local peak of 8.3 at 5.0 eV. For light polarised across c, the ε₂ of the transitions between bands is already over 1 at 0.3 eV, the lowest energy that is looked at, so no onset is given. A clear window, in which it stays under 1 just above the plasmon, is looked for only where the plasmon lies under 5 eV.", "At 633 nm, by axis, ε is −8.1 + 17i across c and 5.8 + 18i along c. Depending on the polarisation, it reflects 62% across c and 48% along c, a contrast of 14 points.", "Between 0.5 and 5 eV, a small sphere of it in water absorbs with its most prominent peak at 3.32 eV, where its cross-section for each volume is 46 μm² per μm³ and ε is −0.24 + 5.2i for the polarisation that absorbs most. The sphere's plasmon needs ε₁ near −3.5 and a small ε₂.", "From 0.77 eV to 2.89 eV, ε₁ is negative for one polarisation and positive for another, and that is the widest of several such stretches. But to count as hyperbolic it has to be larger in size than ε₂ in both, and no such range is 0.05 eV wide. Within that stretch it comes nearest at 1.80 eV, where ε is −8.8 + 19i across c and 6.8 + 16i along c."]}, "run_times": {"this_property": ["r²SCAN single point with independent-particle optics (10 atoms, 400 k-points, 200-point k-mesh for the optics, 135 bands, k·p interpolation between the k-points): 69 s on 4 vCPUs (AMD EPYC)."]}}